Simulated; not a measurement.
{"formula": "Cs2PbGeO4", "space_group": "Pmmn", "property": "effective masses", "method": {"name": "r²SCAN without spin–orbit coupling or phonons, as the bare bands' conductivity masses, averaged over each edge's carriers at 300 K", "program": "The DFT code and BoltzTraP2 26.3.1", "known_error": "Without spin–orbit coupling, masses in compounds of Tl, Pb, Bi, Po or At can be far off, and in our tests on two lead chalcogenides were about four times the measured ones or more."}, "notes": ["A carrier's mass is the harmonic mean over directions.", "The distance to the next band is the least at one k-point, among the states within 0.1 eV of the edge.", "Spin–orbit coupling on its heavy atoms can change the masses markedly.", "Coordinates of k are in the reciprocal axes of the conventional cell.", "The remaining notes are on the crystal's structure and ground state.", "The gap in r²SCAN is typically 20 to 30% too narrow, by our tests.", "With spin–orbit coupling a gap in r²SCAN is usually too narrow, so it needn't be nearer the real one than the gap without."], "caution": "Some of these results are doubtful; see the notes after them.", "values": {"electron_mass_mₑ": 1.4, "electron_masses_by_direction_mₑ": {"along b": 0.9, "along a": 1.6, "along c": 2.0}, "electron_density_of_states_mass_mₑ": 2.8, "effective_density_of_conduction_states_at_300_K_per_cm3": 1.2e+20, "conduction_bottom_at": "near k = (0, 0, 0.18)", "distance_to_the_next_conduction_band_eV": 0.0, "hole_mass_mₑ": 1.2, "hole_masses_by_direction_mₑ": {"along b": 0.4, "along c": 24, "along a": 25}, "hole_density_of_states_mass_mₑ": 8.6, "effective_density_of_valence_states_at_300_K_per_cm3": 6.3e+20, "valence_top_at": "near k = (0.28, 0.46, 0.04)", "distance_to_the_next_valence_band_eV": 0.0}, "structure": {"origin_choice": 2, "cell": {"a": 6.18, "b": 8.055, "c": 6.888}, "sites": [["Cs", "4e", 0.25, 0.0099, 0.221], ["Pb", "2a", 0.25, 0.25, 0.7158], ["Ge", "2b", 0.25, 0.75, 0.6473], ["O", "4e", 0.25, 0.5654, 0.7806], ["O", "4f", 0.5151, 0.25, 0.5057]], "relaxed_in": "r²SCAN", "starting_structure": "a calculated one from the Alexandria database"}, "ground_state": {"method": "r²SCAN", "program": "dft", "energy_above_hull_meV_per_atom": 39, "magnetic_order": "none"}, "notes_on_the_results": {"notes": ["The conduction band comes within 0.02 eV of its bottom at a point near k = (0.14, 0, 0) too.", "With spin–orbit coupling the conduction bottom is at Γ, so the electrons' masses may differ from these.", "A check of the slopes at some points suggests that the interpolation makes the holes about 12% too heavy."]}, "run_times": {"this_property": ["r²SCAN single point with band energies, 6 runs (16 atoms, 36 k-points): from 9 s (bands at 39 k-points) to 35 s (bands at 320 k-points) on 16 vCPUs, summing to 1.8 min.", "r²SCAN single point with band energies (16 atoms, 36 k-points, bands at 2 k-points): 14 s on 4 vCPUs (Intel Xeon).", "BoltzTraP2, band interpolation and Boltzmann transport (16 atoms, 6 bands, 731 irreducible k-points): 13 s on 4 vCPUs (AMD EPYC).", "Together these used 30 vCPU-minutes."]}}